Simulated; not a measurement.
{"formula": "Na2Pt(BO3)2", "space_group": "R-3", "property": "band gap", "method": {"name": "HSE06, without phonons or spin–orbit coupling, but for the values that name the coupling", "program": "dft", "known_error": "We have no test on such crystals, and in our tests on nine compounds of Pd, Pt or Ir without moments, none an oxide, fluoride or chloride, HSE06 missed the measured gap by 0.3 eV on average, either way."}, "notes": ["If this gap lies between the filled and the empty d levels of Pt, excitations within that shell can absorb light far below it.", "The change that spin–orbit coupling makes to the gap is from HSE06 made self-consistent with it.", "Coordinates of k are in the reciprocal axes of the conventional cell."], "values": {"band_gap_eV": 3.91, "gap_type": "direct", "valence_top_at": "zone-boundary point k = (0, 0.5, 1)", "conduction_bottom_at": "zone-boundary point k = (0, 0.5, 1)", "least_direct_gap_eV": 3.91, "band_gap_with_spin_orbit_eV": 3.88, "least_direct_gap_with_spin_orbit_eV": 3.88}, "structure": {"cell": {"a": 4.885, "c": 16.324}, "sites": [["Na", "6c", 0, 0, 0.1879], ["Pt", "3a", 0, 0, 0], ["B", "6c", 0, 0, 0.4009], ["O", "18f", 0.0313, 0.4104, 0.2603]], "relaxed_in": "r²SCAN", "starting_structure": "a calculated one, made by putting other elements into a structure from the Materials Project or the Crystallography Open Database and relaxing it with the learned potential PET-OMat"}, "ground_state": {"method": "r²SCAN", "program": "dft", "energy_above_hull_meV_per_atom": 11, "band_gap_eV": 2.62, "band_gap_with_spin_orbit_eV": 2.57, "magnetic_order": "none"}, "run_times": {"this_property": ["HSE06 single point with band energies, 2 runs (11 atoms): 7 s (98 k-points, bands at 2 k-points) and 16 s (36 k-points, bands at 1 k-point) on 16 vCPUs.", "HSE06+SOC single point with band energies (11 atoms, 36 k-points, bands at 1 k-point): 51 s on 16 vCPUs (Intel Xeon).", "Together these used 20 vCPU-minutes."]}}